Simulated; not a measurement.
{"formula": "Sc2AuAl", "space_group": "P4/mmm", "property": "relaxed structure and formation energy", "method": {"name": "r²SCAN", "program": "our DFT code", "known_error": "On alloys and other crystals with few anions or none in our tests, it missed measured formation enthalpies by 0.05 eV per atom and volumes by 1.5% on average. Its competing phases and elements may have used any of our builds. Put on one zero, their energies agreed within 0.13 meV per atom in nine of ten, but about one magnetic run in fifty ended in another state."}, "notes": ["The values with spin–orbit coupling rest on a further run, with no atom moved. All the others leave it out. In our tests on six compounds, our DFT code and VASP differed by 0.01 eV per atom on average in the coupling's effect on the formation energy.", "The hull is built from a list of measured and predicted phases of these elements, in the same method. Most of those were relaxed by a learned potential and then loosely by DFT, which in a few left the potential's cell as it was.", "In our tests the cohesive energies of 22 transition metals missed by 0.4 eV per atom on average, and a compound carries its elements' errors in proportion.", "The states at the Fermi level are averaged over about 0.1 eV.", "The formation energy is relative to hcp Sc (ferromagnetic in r²SCAN, unlike the real metal; the moments lower that metal by about 40 meV per Sc atom), fcc Au and fcc Al."], "structure": {"cell": {"a": 4.554, "c": 3.726}, "sites": [["Sc", "2e", 0, 0.5, 0.5], ["Au", "1a", 0, 0, 0], ["Al", "1c", 0.5, 0.5, 0]], "relaxed_in": "r²SCAN", "before_relaxation": {"source": "a calculated one from the Alexandria database", "space_group": "P4/mmm", "cell": {"a": 4.59, "c": 3.715}, "sites": [["Sc", "2e", 0, 0.5, 0.5], ["Au", "1a", 0, 0, 0], ["Al", "1c", 0.5, 0.5, 0]]}}, "values": {"formation_energy_eV_per_atom": -0.636, "energy_above_hull_meV_per_atom": 60, "cohesive_energy_eV_per_atom": 4.4, "band_gap_eV": 0.0, "states_at_fermi_level_per_eV_per_atom": 0.52, "unenhanced_sommerfeld_coefficient_mJ_per_K2_per_mol_of_atoms": 1.23, "density_g_per_cm3": 6.74, "volume_Å3_per_atom": 19.32, "magnetic_order": "none", "formation_energy_with_spin_orbit_eV_per_atom": -0.657, "band_gap_with_spin_orbit_eV": 0.0, "states_at_fermi_level_with_spin_orbit_per_eV_per_atom": 0.52, "dimensions_of_bonding": 3, "is_polar": false, "nearest_neighbours_Å": {"Sc–Al": 2.94, "Sc–Au": 2.94}, "neighbours": {"Sc": "4 Au at 2.94 Å, 4 Al at 2.94 Å and 4 Sc at 3.22 Å [cuboctahedron]", "Au": "8 Sc at 2.94 Å and 4 Al at 3.22 Å [cuboctahedron]", "Al": "8 Sc at 2.94 Å and 4 Au at 3.22 Å [cuboctahedron]"}, "shortest_distances_of_other_pairs_Å": {"Au–Au": 3.73, "Al–Al": 3.73}, "lowest_mixture_of_other_formulas": [{"formula": "Sc2Au", "space_group": "Pnma", "share_of_atoms": 0.5, "formation_energy_eV_per_atom": -0.715, "structure_is_from": "the Materials Project"}, {"formula": "ScAl2", "space_group": "Fd-3m", "share_of_atoms": 0.25, "formation_energy_eV_per_atom": -0.53, "structure_is_from": "the Materials Project"}, {"formula": "ScAuAl", "space_group": "P-62c", "share_of_atoms": 0.25, "formation_energy_eV_per_atom": -0.824, "structure_is_from": "the Materials Project"}], "energy_above_that_mixture_meV_per_atom": 60}, "notes_on_the_results": {"notes": ["DFT reaches this structure both by itself and after a learned potential has taken the relaxation's first steps. No distortion of lower symmetry was looked for, except any that an order of spins or orbitals brings, so the crystal may be unstable against one.", "Another structure of this formula, one built by analogy in space group Fm-3m, lies 19 meV per atom above the crystal.", "No lower state came from starting with parallel or opposed spins."]}, "run_times": {"relaxation_and_ground_state": ["The learned potential PET-MAD, first guess at the structure, which DFT may not use (4 atoms): 14 s on 4 vCPUs (AMD EPYC).", "Our DFT code, r²SCAN single point, 11 runs: from 6 s (4 atoms, 384 k-points, light settings) to 35 s (8 atoms, 192 k-points, spin-polarised, light settings) on 4 vCPUs, summing to 2.4 min.", "Our DFT code, r²SCAN relaxation, 3 runs (4 atoms): from 9 s (180 k-points, 4 steps) to 22 s (504 k-points, 12 steps) on 4 vCPUs, summing to 42 s.", "Our DFT code, r²SCAN relaxation (4 atoms, 2,816 k-points, 5 steps): 12 s on 16 vCPUs (Intel Xeon).", "Our DFT code, r²SCAN single point with band energies (4 atoms, 588 k-points, bands at 258 k-points): 7 s on 4 vCPUs (AMD EPYC).", "Our DFT code, r²SCAN single point with density of states (4 atoms, 2,000 k-points): 24 s on 4 vCPUs (Intel Xeon).", "Our DFT code, r²SCAN+SOC single point with density of states (4 atoms, 2,000 k-points): 19 s on 16 vCPUs (Intel Xeon).", "Together these used 24 vCPU-minutes."]}}